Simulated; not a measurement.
{"formula": "Ni3Cu4Au2", "space_group": "C2/m", "property": "Bader charges", "method": {"name": "r²SCAN, with Bader's analysis of the density", "program": "our DFT code", "known_error": "In our tests on over 100 crystals, our DFT code's and VASP's mean charges of an element differed by 0.01 e in the median, and by about 0.3 e at most, in perchlorates, where our DFT code's match a calculation with all the electrons."}, "notes": ["Sites are numbered by element in the order of the structure's list, and are given only where an element's atoms differ by 0.05 e or more.", "A Bader charge is not an oxidation state: in a salt it's usually smaller, and in an alloy it also counts how the atoms share the space.", "Our own script averages the atoms' charges, and gives any maximum of the density on a bond between two like atoms of a non-metal or metalloid to those atoms.", "Electrons between the atoms, as in an electride, count as an atom's unless the density has a maximum there.", "The values leave out spin–orbit coupling."], "caution": "The crystal's structure or ground state is in some doubt; see the notes after the results.", "values": {"mean_charges_e": {"Ni": 0.12, "Cu": 0.19, "Au": -0.56}, "charges_of_unlike_sites_e": {"Cu1": 0.16, "Cu2": 0.22}, "mean_basin_volumes_Å3": {"Ni": 11.2, "Cu": 10.9, "Au": 17.4}}, "structure": {"cell": {"a": 8.198, "b": 3.669, "c": 7.848, "beta": 108.24}, "sites": [["Ni", "2a", 0, 0, 0], ["Ni", "4i", 0.3399, 0, 0.4499], ["Cu", "4i", 0.0035, 0, 0.3421], ["Cu", "4i", 0.335, 0, 0.1112], ["Au", "4i", 0.331, 0, 0.7758]], "relaxed_in": "r²SCAN", "starting_structure": "a calculated one from the Alexandria database"}, "ground_state": {"method": "r²SCAN", "program": "our DFT code", "energy_above_hull_meV_per_atom": 73, "magnetic_order": "ferromagnetic", "kind_of_order_is_decided_in_this_method": false}, "notes_on_the_results": {"notes": ["The remaining notes are on the crystal's structure and ground state.", "The magnetic order is undecided, since the lowest states are too close to rank with confidence. DFT often gives a metal weak moments that the real one lacks, so this one's may not be real."]}, "run_times": {"this_property": ["Our DFT code, r²SCAN single point with Bader charges (9 atoms, 800 k-points, spin-polarised): 2.3 min on 16 vCPUs (Intel Xeon)."]}}